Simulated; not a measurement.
{"material": "amorphous Hf₅₇Nb₃₁Al₁₂ oxide", "family": "amorphous high-κ oxides", "design": {"base": "Hf", "second": "Nb", "second_percent": 31, "third": "Al", "third_percent": 12, "fourth": null, "fourth_percent": 0, "nitrogen": 0}, "nominal_atomic_percent": {"Al": 3.88, "Hf": 18.42, "Nb": 10.02, "O": 67.69}, "method": "One cell of this glass, which learned potentials quenched from the melt and DFT then relaxed. One cell's values scatter about the glass's. Springs kept the hot anions from pairing. So fast a quench leaves more disorder than a real glass has, and the composition may really crystallise or unmix. VASP then calculated the cells in r²SCAN+rVV10 at one k-point, without spin. A cell counts as relaxed if no force is over 0.15 eV/Å. A learned potential proposes how the ions follow a strain or a field, and directions in which it slides are pinned. That can leave one cell's modulus a fifth too high. The moduli are Voigt's averages, an upper bound. Neighbours are counted within 1.32 times the cation's usual distance to its three nearest anions, and their means are over the cations. The mean bond length averages each kind of bond's median. The formation energy is from the elements' crystals and molecules, whose runs had their own cutoff and k-meshes, with no correction. The electrons' responses are plain r²SCAN's. The spectrum is of independent electrons on a finer mesh, with the empty bands raised by HSE06's shift. Tauc's line is fitted where α is 30,000 to 200,000 per cm, and no gap is given where it ends well below the cells' lowest transitions. The index is at 633 nm, from ε∞ in a finite field, with that spectrum's dispersion.", "check_against_measurements": {"summary": "Against measurements on dense films and bulk glasses of oxides and oxynitrides, this method's mean error, and its root-mean-square error in a change, were: density 1% low and 5% (45 cases); Young's modulus 18% low and 21% (29 cases); index 1% high and 3% (34 cases); dielectric constant κ 3% low and 37% (76 cases); Tauc gap 13% low and 23% (31 cases, and 1 with no value). Over amorphous materials of all sorts, they were 1% high and 2% for 50 bond lengths, and 1% high and 13% for 53 coordination numbers. No formation energy or thermal conductivity was compared.", "properties": {"density": {"bar": "met", "least_change_taken_as_resolved": "12%"}, "Young's modulus": {"bar": "missed, with an error in a change of 21% (23% among films), against a bar of 11% and 64% for predicting no change", "least_change_taken_as_resolved": "26%"}, "refractive index": {"bar": "missed, with an error in a change of 4.1% among films, against a bar of 3.5% and 19% for predicting no change", "least_change_taken_as_resolved": "7%"}, "dielectric constant κ": {"bar": "missed, with an error in a change of 37% (45% among films), against a bar of 15% and 90% for predicting no change", "least_change_taken_as_resolved": "57%"}, "Tauc gap": {"bar": "missed, with an error in a change of 23%, against a bar of 9% and 39% for predicting no change", "least_change_taken_as_resolved": "26%"}, "mean bond length": {"bar": "missed, with an error in a change of 2.7% among films, against a bar of 2% and 22% for predicting no change", "least_change_taken_as_resolved": "4%"}, "mean coordination number": {"bar": "missed, with an error in a change of 13% (15% among films), against a bar of 10% and 69% for predicting no change", "least_change_taken_as_resolved": "17%"}}}, "atoms_in_the_cell": {"Al": 4, "Hf": 19, "Nb": 10, "O": 69}, "density_g_per_cm3": 6.81, "youngs_modulus_gpa": 109.103, "mean_coordination": 5.818, "mean_bond_length_angstrom": 2.02, "formation_energy_ev_per_atom": -3.372, "static_dielectric_constant": 14.238, "refractive_index": 2.028, "tauc_gap_ev": 4.603, "bulk_modulus_gpa": 95.975, "shear_modulus_gpa": 41.625, "electronic_dielectric_constant": 3.972, "hse06_gap_between_levels_at_gamma_ev": 4.577, "failures": [], "structure_from_the_learned_potential": {"cubic_cell_side_angstrom": 11.07, "positions_angstrom": {"Al": [[2.41, 2.964, 2.343], [3.678, 8.398, 0.956], [7.608, 0.06, 9.576], [7.017, 0.383, 4.441]], "Hf": [[4.548, 3.955, 5.481], [0.205, 10.545, 9.065], [0.312, 4.984, 3.463], [4.176, 0.542, 3.553], [10.742, 7.685, 7.986], [0.951, 1.149, 4.146], [5.875, 3.299, 2.501], [9.145, 0.842, 6.719], [6.054, 9.78, 6.717], [9.02, 4.161, 1.387], [6.774, 6.58, 1.494], [8.417, 3.66, 5.087], [0.795, 3.721, 7.042], [1.849, 6.375, 5.949], [2.948, 1.145, 6.848], [6.046, 8.586, 9.935], [3.132, 9.244, 8.403], [9.666, 7.739, 0.032], [5.005, 6.809, 6.808]], "Nb": [[0.708, 10.292, 1.55], [3.493, 6.361, 3.057], [4.589, 0.453, 0.257], [10.709, 9.536, 5.188], [8.081, 6.007, 7.982], [3.116, 3.129, 9.86], [1.588, 5.426, 0.404], [8.37, 7.118, 4.818], [9.379, 2.865, 9.039], [8.772, 0.728, 1.73]], "O": [[6.11, 10.754, 10.505], [7.195, 9.755, 8.542], [9.425, 3.953, 3.404], [10.398, 1.193, 8.468], [1.267, 8.655, 8.832], [5.458, 10.529, 4.821], [10.308, 10.012, 7.107], [10.351, 0.438, 5.107], [6.982, 4.567, 1.254], [2.646, 4.499, 6.268], [4.374, 10.497, 1.819], [4.995, 5.369, 2.445], [5.947, 1.441, 3.435], [7.631, 8.057, 0.046], [9.13, 8.899, 4.55], [1.206, 2.018, 5.999], [0.694, 6.005, 7.597], [0.982, 3.024, 3.456], [8.83, 6.186, 1.166], [9.011, 7.434, 6.861], [0.744, 10.027, 3.706], [0.361, 6.722, 10.955], [2.847, 6.738, 0.983], [3.93, 9.265, 10.323], [5.279, 7.598, 0.519], [10.561, 0.859, 2.315], [8.622, 0.159, 11.021], [5.113, 2.022, 1.003], [8.098, 4.207, 8.525], [0.624, 0.013, 10.933], [1.926, 10.898, 8.061], [4.781, 3.511, 9.678], [8.007, 5.454, 5.978], [9.781, 6.419, 3.988], [2.299, 3.268, 0.594], [0.222, 4.804, 5.436], [5.465, 4.931, 6.912], [10.333, 9.132, 1.367], [1.608, 6.605, 3.947], [4.504, 2.17, 6.173], [3.98, 8.065, 2.761], [2.229, 4.863, 2.407], [9.404, 6.523, 9.206], [7.163, 7.067, 3.373], [2.337, 2.662, 8.158], [6.437, 3.909, 4.382], [2.298, 1.052, 2.473], [6.59, 6.748, 8.729], [2.119, 9.244, 1.253], [9.265, 2.938, 10.873], [7.968, 1.757, 5.16], [4.04, 6.168, 4.971], [3.92, 2.945, 3.392], [7.907, 2.366, 1.992], [7.951, 1.373, 8.467], [11.008, 4.67, 1.398], [3.099, 7.597, 7.016], [9.645, 2.937, 6.666], [6.379, 7.917, 5.926], [4.303, 10.668, 7.354], [3.282, 1.092, 10.212], [2.711, 0.331, 4.965], [5.043, 8.427, 8.142], [9.974, 9.02, 9.545], [7.691, 10.652, 6.019], [0.554, 8.1, 6.029], [7.914, 10.808, 2.985], [10.935, 3.788, 8.865], [2.326, 4.976, 9.831]]}}, "structure_relaxed_by_dft": {"cubic_cell_side_angstrom": 11.05, "positions_angstrom": {"Al": [[2.515, 3.047, 2.381], [3.665, 8.519, 1.002], [7.577, 0.056, 9.551], [6.944, 0.385, 4.467]], "Hf": [[4.548, 3.947, 5.475], [0.206, 10.51, 9.025], [0.311, 4.993, 3.419], [4.172, 0.051, 3.539], [10.707, 7.613, 7.993], [1.056, 1.166, 4.114], [5.821, 3.319, 2.539], [9.169, 0.848, 6.676], [6.091, 9.705, 6.76], [8.986, 4.14, 1.383], [6.744, 6.583, 1.493], [8.437, 3.644, 5.062], [0.817, 3.713, 7.052], [1.834, 6.353, 5.926], [2.99, 1.132, 6.836], [5.989, 8.561, 9.927], [3.12, 9.216, 8.353], [9.579, 7.664, 11.026], [4.968, 6.788, 6.767]], "Nb": [[0.543, 10.173, 1.531], [3.478, 6.395, 3.039], [4.528, 0.495, 0.213], [10.749, 9.532, 5.175], [7.98, 5.99, 7.931], [3.099, 3.166, 9.838], [1.597, 5.481, 0.383], [8.377, 7.129, 4.807], [9.359, 2.846, 9.026], [8.705, 0.722, 1.763]], "O": [[6.011, 10.82, 10.36], [7.212, 9.687, 8.562], [9.429, 3.964, 3.382], [10.406, 1.198, 8.43], [1.247, 8.641, 8.766], [5.516, 10.279, 4.818], [10.294, 10.026, 7.067], [10.434, 0.463, 5.098], [6.955, 4.538, 1.274], [2.698, 4.525, 6.326], [4.375, 10.287, 1.646], [5.049, 5.525, 2.393], [5.674, 1.356, 3.529], [7.582, 8.031, 0.026], [9.142, 8.929, 4.584], [1.326, 2.06, 5.918], [0.667, 5.927, 7.575], [1.008, 3.026, 3.374], [8.792, 6.15, 1.146], [8.983, 7.419, 6.866], [0.781, 10.019, 3.642], [0.365, 6.742, 10.856], [2.852, 6.807, 0.986], [3.881, 9.251, 10.266], [5.257, 7.697, 0.609], [10.533, 0.814, 2.306], [8.504, 0.128, 0.004], [5.066, 2.006, 1.07], [8.1, 4.188, 8.451], [0.495, 11.037, 10.922], [1.937, 10.883, 8.036], [4.798, 3.39, 9.66], [8.057, 5.449, 5.918], [9.797, 6.435, 3.964], [2.377, 3.31, 0.618], [0.304, 4.768, 5.386], [5.576, 4.962, 6.878], [10.17, 9.015, 1.394], [1.602, 6.616, 3.943], [4.541, 2.193, 6.244], [3.839, 8.163, 2.871], [2.19, 4.947, 2.35], [9.329, 6.479, 9.175], [7.188, 7.109, 3.354], [2.32, 2.645, 8.145], [6.471, 3.872, 4.378], [2.589, 1.175, 2.589], [6.547, 6.72, 8.812], [2.027, 9.236, 1.224], [9.197, 2.881, 10.865], [7.989, 1.738, 5.079], [4.044, 6.181, 4.957], [3.944, 3.417, 3.466], [7.85, 2.348, 2.075], [7.97, 1.347, 8.438], [10.977, 4.687, 1.338], [3.062, 7.591, 6.988], [9.677, 2.931, 6.632], [6.446, 7.831, 5.973], [4.341, 10.631, 7.332], [3.181, 1.11, 10.206], [2.744, 0.2, 4.99], [5.028, 8.386, 8.119], [9.955, 8.983, 9.513], [7.659, 10.683, 6.052], [0.532, 8.064, 6.037], [7.813, 10.788, 3.0], [10.934, 3.753, 8.893], [2.38, 5.022, 9.791]]}}, "run_times": ["melt and quench on the learned potential PET-MAD-S 1.6 (with VASP's single points, to correct its pressure), 6 runs (99 to 102 atoms): 3,178 to 6,765 s each on 4 vCPUs (AMD EPYC, Intel Xeon).", "r²SCAN+rVV10 relaxation in VASP, 6 runs (99 to 102 atoms): 360 to 1,223 s each on 16 vCPUs (AMD EPYC, Intel Xeon).", "r²SCAN response to a field in VASP, 4 runs (99 to 102 atoms): 1,282 to 2,231 s each on 16 vCPUs (Intel Xeon).", "r²SCAN+rVV10 force constants in VASP, 4 runs (99 to 102 atoms): 625 to 1,077 s each on 16 vCPUs (AMD EPYC, Intel Xeon).", "r²SCAN+rVV10 elastic constants in VASP, 6 runs (99 to 102 atoms): 663 to 1,645 s each on 16 vCPUs (AMD EPYC, Intel Xeon).", "HSE06 levels in VASP, 4 runs (99 to 102 atoms): 174 to 267 s each on 16 vCPUs (AMD EPYC, Intel Xeon).", "r²SCAN optical spectrum in VASP, 4 runs (99 to 102 atoms): 527 to 851 s each on 16 vCPUs (Intel Xeon)."]}